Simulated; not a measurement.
{"formula": "LaIrAsO", "space_group": "P4/nmm", "property": "plasma frequency and Fermi velocity", "method": {"name": "r²SCAN", "program": "The DFT code and BoltzTraP2 26.3.1", "known_error": "In our tests on 28 metals, its plasma frequencies missed the measured ones by 13% in the median and were mostly too high, most of all in the magnets Fe and FeSn, at 1.7 and 2.6 times the measured."}, "notes": ["BoltzTraP2 interpolated the bands from 355 irreducible k-points. The sums over the Fermi surface are at 300 K, without spin–orbit coupling. The plasma frequency is Drude's, unscreened. All electrons are taken to have one mean free path λ, which isn't calculated. Correlations that make electrons heavier are left out."], "values": {"plasma_frequency_eV": 3.21, "rms_fermi_velocity_1e5_m_per_s": 5.05, "resistivity_times_mean_free_path_1e-16_ohm_m2": 24.2, "lowest_plasma_frequency_eV": 0.71, "highest_plasma_frequency_eV": 3.91, "resistivity_times_mean_free_path_along_best_axis_1e-16_ohm_m2": 16.5, "resistivity_times_mean_free_path_along_worst_axis_1e-16_ohm_m2": 397}, "structure": {"origin_choice": 2, "cell": {"a": 4.086, "c": 8.701}, "sites": [["La", "2c", 0.25, 0.25, 0.3598], ["Ir", "2a", 0.75, 0.25, 0], ["As", "2c", 0.25, 0.25, 0.8415], ["O", "2b", 0.75, 0.25, 0.5]], "relaxed_in": "r²SCAN", "starting_structure": "a calculated one from the Alexandria database"}, "ground_state": {"method": "r²SCAN", "program": "dft", "energy_above_hull_meV_per_atom": 0, "magnetic_order": "none"}, "notes_on_the_results": {"notes": ["The plasma frequency is 3.91 eV in the ab plane and 0.71 along c, with a root mean square of 3.21. On their own k-mesh, these sums have 0.28 states per eV and atom at the Fermi level.", "The resistivity times λ is 16.5 × 10⁻¹⁶ Ω m² in the ab plane and 397 along c, with a harmonic mean of 24.2."]}, "run_times": {"this_property": ["r²SCAN single point with band energies, 2 runs (8 atoms, 294 k-points): 18 s (bands at 60 k-points) and 27 s (bands at 147 k-points) on 4 vCPUs (AMD EPYC).", "r²SCAN single point with band energies, 3 runs (8 atoms, 294 k-points): from 12 s (bands at 355 k-points) to 15 s (bands at 320 k-points) on 16 vCPUs (AMD EPYC), summing to 41 s.", "BoltzTraP2, band interpolation and Boltzmann transport, 3 runs (8 atoms, 2 bands): from 2 s (60 irreducible k-points) to 3 s (355 irreducible k-points) on 4 vCPUs (Intel Xeon), summing to 8 s.", "Together these used 14 vCPU-minutes."]}}